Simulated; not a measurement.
{"formula": "CaCo12O19", "space_group": "P6_3/mmc", "property": "magnetic ground state among collinear orders", "method": {"name": "r²SCAN+U (U = 2.3 eV on Co)", "program": "dft", "known_error": "On oxides and halides with a U in our tests, it told rightly whether a magnet has a net moment or is an antiferromagnet in 158 of 184, missed measured ordered moments by 0.3 μB on average, and gave an order to 10 of 11 that really have none. Its competing phases and elements may have used any of our builds. Put on one zero, their energies agreed within 0.13 meV per atom in nine of ten, but about one magnetic run in fifty ended in another state."}, "notes": ["The moments are spins alone, and a site's is that within a sphere whose radius is about 0.4 of its atom's shortest bond.", "A label such as Co2 counts that element's sites, in the structure's order.", "In our tests on oxides, the gap in r²SCAN with a U missed measured ones by 0.5 eV on average, and was about as often too wide as too narrow."], "caution": "Some of these results are doubtful; see the notes after them.", "values": {"magnetic_order": "antiferromagnetic", "kind_of_order_is_decided_in_this_method": true, "net_moment_μB_per_formula_unit": 0.0, "site_moments_μB": {"Co2": [1.77, -1.77], "Co3": [2.44, -2.44], "Co4": [1.21, -1.21], "O1": [0.11, -0.11], "O2": [0.04, -0.04], "O4": [0.03, -0.03]}, "list_of_orders": [{"order": "spins opposed in none of the Co4–Co4 pairs at 2.55 Å, 2/3 of the Co3–Co3 pairs at 3.46 Å and 1/3 of the Co2–Co4 pairs at 3.50 Å", "energy_meV_per_magnetic_atom": -9.5}, {"order": "the ground state's order (spins opposed in none of the Co4–Co4 pairs at 2.55 Å, all of the Co3–Co3 pairs at 3.46 Å and none of the Co2–Co4 pairs at 3.50 Å)", "energy_meV_per_magnetic_atom": -9.4}, {"order": "spins opposed in none of the Co4–Co4 pairs at 2.55 Å, 2/3 of the Co3–Co3 pairs at 3.46 Å and 2/3 of the Co2–Co4 pairs at 3.50 Å", "energy_meV_per_magnetic_atom": -8.3}, {"order": "spins opposed in all of the Co4–Co4 pairs at 2.55 Å, all of the Co3–Co3 pairs at 3.46 Å and half of the Co2–Co4 pairs at 3.50 Å", "energy_meV_per_magnetic_atom": -2.4}, {"order": "parallel spins", "energy_meV_per_magnetic_atom": 0}]}, "structure": {"cell": {"a": 5.649, "c": 21.484}, "sites": [["Ca", "2c", "1/3", "2/3", 0.25], ["Co", "2a", 0, 0, 0], ["Co", "2b", 0, 0, 0.25], ["Co", "4f", "1/3", "2/3", 0.5272], ["Co", "4f", "1/3", "2/3", 0.6906], ["Co", "12k", 0.1657, 0.3314, 0.1097], ["O", "4e", 0, 0, 0.1568], ["O", "4f", "1/3", "2/3", 0.0636], ["O", "6h", 0.8122, 0.6244, 0.25], ["O", "12k", 0.148, 0.296, 0.5577], ["O", "12k", 0.4907, 0.9814, 0.1563]], "relaxed_in": "r²SCAN+U (U = 2.3 eV on Co)", "starting_structure": "a calculated one from the Open Quantum Materials Database"}, "ground_state": {"method": "r²SCAN+U", "program": "dft", "energy_above_hull_meV_per_atom": 42}, "notes_on_the_results": {"notes": ["By their coarse meshes of k-points, the list's energies can be several meV off.", "Spins are parallel out to 2.55 Å, and opposed in all of the Co3–Co3 pairs at 3.46 Å and in none of the Co2–Co4 pairs at 3.50 Å.", "No state is clearly lower than this one, of those found from 79 collinear starts. The list's distances and energies, per magnetic atom, are from rougher runs with fewer k-points, on the structure relaxed from parallel spins. With the full k-points, and relaxed only where that promised a gain, this state lies 9.5 meV per magnetic atom below parallel spins. Relaxing this order promised next to no gain, so its structure is the one to which the parallel start relaxed. The order that is lowest in the list has no final run to set against this one, so the pattern of the opposed spins is in doubt. The list leaves out further states, from −7.8 up. The atoms that count as magnetic here are 5/12 of the Co.", "The electrons with a U may settle in several states, and this is the lowest that a search found in this cell. A run that starts from free atoms' orbitals, with high parallel spins, ends instead in a metal. That lies 250 meV per atom above the lowest state that a search of the orbitals finds, with both on a starting guess that a learned potential had relaxed and DFT hadn't."]}}